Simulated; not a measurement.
{"material": "amorphous Zr₀.₆Y₀.₄O₁.₈ on 4H-SiC", "family": "amorphous insulators on GaN and silicon carbide", "design": {"channel": "4H-SiC", "host": "Zr", "guest": "Y", "share": 0.4, "nitrogen": 0}, "what": "one periodic stack of amorphous Zr₀.₆Y₀.₄O₁.₈ and 4H-SiC(0001), with two interfaces", "formula": "Y14Zr21C120H24O75Si120", "method": "Quenched from the melt with the learned potential PET-MAD, and partly relaxed in r²SCAN with the channel's inner planes held. The barriers use this stack's line-up, HSE06 edges for the channel, and dielectric-dependent PBE0 edges for the vibrating glass. The channel is two mirrored halves, whose backs are capped with hydrogen and face each other across a gap.", "check_against_measurements": {"summary": "Barriers for holes were compared with 18 photoemission values from three groups, mostly of simple oxides on GaN. A change of insulator within one group's values was 0.63 eV off, against 1.03 eV for predicting no change, but among the metal oxides alone it was hardly better than predicting no change. Barriers for electrons failed the same check (1.6 eV off, no better than no change), and oxynitrides, the interface's own dipole and the other properties are unchecked.", "properties": {"barrier for holes": {"bar": "missed, with an error in a change of 0.63 eV, where 0.5 was allowed and predicting no change gives 1.03", "least_change_taken_as_resolved": "0.65 eV"}}, "failed": {"barrier for electrons": "an error in a change of 1.63 eV, against a bar of 0.50 and 1.60 for predicting no change"}}, "known_limit": "Against 12 measured cases on GaN and SiC, ten of this method's conduction edges were within about 0.8 eV, as often high as low. MgO's was about 3 eV too low, and that of an oxide of Al and Ti 1.5 eV too high. So a change in the barrier for electrons between insulators was no better than predicting none.", "caveats": ["By our own rule, a cell is partly crystallised if its cations' strongest Bragg peak is over half a perfect crystal's. Glassy ones have 0.15 to 0.4 of it, and some lie between.", "The hybrid's gaps of these glasses can miss those of real films by about 2 eV either way. Silica's is 9.9 eV against a measured 8.9 (Afanas'ev and Stesmans, 2000), and MgO's barriers on GaN are 2.3 eV for holes and 0.1 for electrons, against a measured 1.2 and 2.8 (Supardan and colleagues, 2019)."], "quench_ps": 13.8, "partly_crystallised": false, "strongest_bragg_peak_of_the_cations": 0.413, "barriers_ev": {"electrons": 0.268, "holes": 2.285}, "r2scan_gap_at_one_k_point_ev": 2.521, "largest_force_left_ev_angstrom": 0.094, "structure_from_learned_potential": {"lattice_angstrom": [[9.228, 5.328, 0.0], [-9.228, 5.328, 0.0], [0.0, 0.0, 44.793]], "sites_fractional": [["Si", 0.0019, 0.5003, 0.6116], ["Si", 0.1716, 0.832, 0.611], ["Si", 0.0028, 0.0045, 0.6108], ["Si", 0.1719, 0.3331, 0.6131], ["Si", 0.3321, 0.6647, 0.6117], ["Si", 0.3418, 0.1674, 0.6129], ["Si", 0.5045, 0.5026, 0.6141], ["Si", 0.6719, 0.8367, 0.6117], ["Si", 0.5039, 0.9997, 0.6123], ["Si", 0.6722, 0.334, 0.6124], ["Si", 0.8417, 0.672, 0.6123], ["Si", 0.8386, 0.1674, 0.6122], ["C", 0.1683, 0.6656, 0.5971], ["C", 0.3379, 0.0001, 0.5981], ["C", 0.1731, 0.1676, 0.5983], ["C", 0.3379, 0.5009, 0.5986], ["C", 0.5019, 0.8322, 0.5986], ["C", 0.5055, 0.3366, 0.5989], ["C", 0.671, 0.6683, 0.5991], ["C", 0.8358, 0.0012, 0.597], ["C", 0.6705, 0.1671, 0.5983], ["C", 0.836, 0.5018, 0.5981], ["C", 0.0059, 0.8374, 0.5978], ["C", 0.0044, 0.3342, 0.5985], ["Si", 0.1668, 0.6663, 0.5553], ["Si", 0.334, 0.0003, 0.5558], ["Si", 0.168, 0.1669, 0.556], ["Si", 0.3342, 0.5, 0.5561], ["Si", 0.5002, 0.8331, 0.5559], ["Si", 0.5008, 0.3342, 0.5562], ["Si", 0.667, 0.6665, 0.5562], ["Si", 0.8335, 0.0002, 0.5553], ["Si", 0.6672, 0.1668, 0.5559], ["Si", 0.8334, 0.5001, 0.5558], ["Si", 0.0009, 0.8341, 0.5556], ["Si", 0.0008, 0.3334, 0.556], ["C", 0.1667, 0.5, 0.5417], ["C", 0.3333, 0.8333, 0.5417], ["C", 0.1667, 1.0, 0.5417], ["C", 0.3333, 0.3333, 0.5417], ["C", 0.5, 0.6667, 0.5417], ["C", 0.5, 0.1667, 0.5417], ["C", 0.6667, 0.5, 0.5417], ["C", 0.8333, 0.8333, 0.5417], ["C", 0.6667, 1.0, 0.5417], ["C", 0.8333, 0.3333, 0.5417], ["C", 0.0, 0.6667, 0.5417], ["C", 0.0, 0.1667, 0.5417], ["Si", 0.1667, 0.5, 0.4994], ["Si", 0.3333, 0.8333, 0.4994], ["Si", 0.1667, 1.0, 0.4994], ["Si", 0.3333, 0.3333, 0.4994], ["Si", 0.5, 0.6667, 0.4994], ["Si", 0.5, 0.1667, 0.4994], ["Si", 0.6667, 0.5, 0.4994], ["Si", 0.8333, 0.8333, 0.4994], ["Si", 0.6667, 1.0, 0.4994], ["Si", 0.8333, 0.3333, 0.4994], ["Si", 0.0, 0.6667, 0.4994], ["Si", 0.0, 0.1667, 0.4994], ["C", 0.1667, 0.6667, 0.4853], ["C", 0.3333, 0.0, 0.4853], ["C", 0.1667, 0.1667, 0.4853], ["C", 0.3333, 0.5, 0.4853], ["C", 0.5, 0.8333, 0.4853], ["C", 0.5, 0.3333, 0.4853], ["C", 0.6667, 0.6667, 0.4853], ["C", 0.8333, 0.0, 0.4853], ["C", 0.6667, 0.1667, 0.4853], ["C", 0.8333, 0.5, 0.4853], ["C", 0.0, 0.8333, 0.4853], ["C", 0.0, 0.3333, 0.4853], ["Si", 0.1667, 0.6667, 0.4432], ["Si", 0.3333, 0.0, 0.4432], ["Si", 0.1667, 0.1667, 0.4432], ["Si", 0.3333, 0.5, 0.4432], ["Si", 0.5, 0.8333, 0.4432], ["Si", 0.5, 0.3333, 0.4432], ["Si", 0.6667, 0.6667, 0.4432], ["Si", 0.8333, 0.0, 0.4432], ["Si", 0.6667, 0.1667, 0.4432], ["Si", 0.8333, 0.5, 0.4432], ["Si", 0.0, 0.8333, 0.4432], ["Si", 0.0, 0.3333, 0.4432], ["C", 1.0, 0.5, 0.4292], ["C", 0.1667, 0.8333, 0.4292], ["C", 0.0, 0.0, 0.4292], ["C", 0.1667, 0.3333, 0.4292], ["C", 0.3333, 0.6667, 0.4292], ["C", 0.3333, 0.1667, 0.4292], ["C", 0.5, 0.5, 0.4292], ["C", 0.6667, 0.8333, 0.4292], ["C", 0.5, 1.0, 0.4292], ["C", 0.6667, 0.3333, 0.4292], ["C", 0.8333, 0.6667, 0.4292], ["C", 0.8333, 0.1667, 0.4292], ["Si", 1.0, 0.5, 0.387], ["Si", 0.1667, 0.8333, 0.387], ["Si", 0.0, 0.0, 0.387], ["Si", 0.1667, 0.3333, 0.387], ["Si", 0.3333, 0.6667, 0.387], ["Si", 0.3333, 0.1667, 0.387], ["Si", 0.5, 0.5, 0.387], ["Si", 0.6667, 0.8333, 0.387], ["Si", 0.5, 1.0, 0.387], ["Si", 0.6667, 0.3333, 0.387], ["Si", 0.8333, 0.6667, 0.387], ["Si", 0.8333, 0.1667, 0.387], ["C", 0.1667, 0.6667, 0.3729], ["C", 0.3333, 0.0, 0.3729], ["C", 0.1667, 0.1667, 0.3729], ["C", 0.3333, 0.5, 0.3729], ["C", 0.5, 0.8333, 0.3729], ["C", 0.5, 0.3333, 0.3729], ["C", 0.6667, 0.6667, 0.3729], ["C", 0.8333, 0.0, 0.3729], ["C", 0.6667, 0.1667, 0.3729], ["C", 0.8333, 0.5, 0.3729], ["C", 0.0, 0.8333, 0.3729], ["C", 0.0, 0.3333, 0.3729], ["H", 0.1667, 0.6667, 0.349], ["H", 0.3333, 0.0, 0.349], ["H", 0.1667, 0.1667, 0.349], ["H", 0.3333, 0.5, 0.349], ["H", 0.5, 0.8333, 0.349], ["H", 0.5, 0.3333, 0.349], ["H", 0.6667, 0.6667, 0.349], ["H", 0.8333, 0.0, 0.349], ["H", 0.6667, 0.1667, 0.349], ["H", 0.8333, 0.5, 0.349], ["H", 0.0, 0.8333, 0.349], ["H", 0.0, 0.3333, 0.349], ["Si", 0.9987, 0.5039, 0.9996], ["Si", 0.1664, 0.8458, 0.9987], ["Si", 0.9976, 0.007, 0.001], ["Si", 0.1618, 0.3365, 0.0026], ["Si", 0.3323, 0.6693, 0.9981], ["Si", 0.3322, 0.1744, 0.0008], ["Si", 0.4989, 0.5083, 0.0031], ["Si", 0.6694, 0.8371, 0.9994], ["Si", 0.5005, 0.0077, 0.9982], ["Si", 0.6653, 0.3388, 0.9992], ["Si", 0.8326, 0.6689, 0.9996], ["Si", 0.8317, 0.1716, 0.9992], ["C", 0.1673, 0.6745, 0.012], ["C", 0.334, 0.0069, 0.0137], ["C", 0.1653, 0.1703, 0.015], ["C", 0.3304, 0.505, 0.0151], ["C", 0.5002, 0.8372, 0.0119], ["C", 0.4998, 0.3392, 0.0141], ["C", 0.6691, 0.672, 0.0146], ["C", 0.8311, 0.0043, 0.0143], ["C", 0.6653, 0.1722, 0.0132], ["C", 0.832, 0.5033, 0.0136], ["C", 0.9978, 0.8375, 0.0133], ["C", 0.9964, 0.3375, 0.0146], ["Si", 0.1672, 0.6684, 0.0553], ["Si", 0.3336, 0.0009, 0.0559], ["Si", 0.1664, 0.1669, 0.0568], ["Si", 0.3327, 0.5014, 0.0568], ["Si", 0.5, 0.8341, 0.0552], ["Si", 0.5002, 0.3339, 0.0564], ["Si", 0.6678, 0.6681, 0.0566], ["Si", 0.8326, 0.0006, 0.0562], ["Si", 0.6663, 0.1676, 0.0556], ["Si", 0.833, 0.5002, 0.056], ["Si", 0.9996, 0.8337, 0.0559], ["Si", 0.9988, 0.3339, 0.0564], ["C", 0.1667, 0.5, 0.0701], ["C", 0.3333, 0.8333, 0.0701], ["C", 0.1667, 1.0, 0.0701], ["C", 0.3333, 0.3333, 0.0701], ["C", 0.5, 0.6667, 0.0701], ["C", 0.5, 0.1667, 0.0701], ["C", 0.6667, 0.5, 0.0701], ["C", 0.8333, 0.8333, 0.0701], ["C", 0.6667, 1.0, 0.0701], ["C", 0.8333, 0.3333, 0.0701], ["C", 0.0, 0.6667, 0.0701], ["C", 0.0, 0.1667, 0.0701], ["Si", 0.1667, 0.5, 0.1124], ["Si", 0.3333, 0.8333, 0.1124], ["Si", 0.1667, 1.0, 0.1124], ["Si", 0.3333, 0.3333, 0.1124], ["Si", 0.5, 0.6667, 0.1124], ["Si", 0.5, 0.1667, 0.1124], ["Si", 0.6667, 0.5, 0.1124], ["Si", 0.8333, 0.8333, 0.1124], ["Si", 0.6667, 1.0, 0.1124], ["Si", 0.8333, 0.3333, 0.1124], ["Si", 0.0, 0.6667, 0.1124], ["Si", 0.0, 0.1667, 0.1124], ["C", 0.1667, 0.6667, 0.1265], ["C", 0.3333, 0.0, 0.1265], ["C", 0.1667, 0.1667, 0.1265], ["C", 0.3333, 0.5, 0.1265], ["C", 0.5, 0.8333, 0.1265], ["C", 0.5, 0.3333, 0.1265], ["C", 0.6667, 0.6667, 0.1265], ["C", 0.8333, 0.0, 0.1265], ["C", 0.6667, 0.1667, 0.1265], ["C", 0.8333, 0.5, 0.1265], ["C", 0.0, 0.8333, 0.1265], ["C", 0.0, 0.3333, 0.1265], ["Si", 0.1667, 0.6667, 0.1686], ["Si", 0.3333, 0.0, 0.1686], ["Si", 0.1667, 0.1667, 0.1686], ["Si", 0.3333, 0.5, 0.1686], ["Si", 0.5, 0.8333, 0.1686], ["Si", 0.5, 0.3333, 0.1686], ["Si", 0.6667, 0.6667, 0.1686], ["Si", 0.8333, 0.0, 0.1686], ["Si", 0.6667, 0.1667, 0.1686], ["Si", 0.8333, 0.5, 0.1686], ["Si", 0.0, 0.8333, 0.1686], ["Si", 0.0, 0.3333, 0.1686], ["C", 1.0, 0.5, 0.1826], ["C", 0.1667, 0.8333, 0.1826], ["C", 0.0, 0.0, 0.1826], ["C", 0.1667, 0.3333, 0.1826], ["C", 0.3333, 0.6667, 0.1826], ["C", 0.3333, 0.1667, 0.1826], ["C", 0.5, 0.5, 0.1826], ["C", 0.6667, 0.8333, 0.1826], ["C", 0.5, 1.0, 0.1826], ["C", 0.6667, 0.3333, 0.1826], ["C", 0.8333, 0.6667, 0.1826], ["C", 0.8333, 0.1667, 0.1826], ["Si", 1.0, 0.5, 0.2248], ["Si", 0.1667, 0.8333, 0.2248], ["Si", 0.0, 0.0, 0.2248], ["Si", 0.1667, 0.3333, 0.2248], ["Si", 0.3333, 0.6667, 0.2248], ["Si", 0.3333, 0.1667, 0.2248], ["Si", 0.5, 0.5, 0.2248], ["Si", 0.6667, 0.8333, 0.2248], ["Si", 0.5, 1.0, 0.2248], ["Si", 0.6667, 0.3333, 0.2248], ["Si", 0.8333, 0.6667, 0.2248], ["Si", 0.8333, 0.1667, 0.2248], ["C", 0.1667, 0.6667, 0.2389], ["C", 0.3333, 0.0, 0.2389], ["C", 0.1667, 0.1667, 0.2389], ["C", 0.3333, 0.5, 0.2389], ["C", 0.5, 0.8333, 0.2389], ["C", 0.5, 0.3333, 0.2389], ["C", 0.6667, 0.6667, 0.2389], ["C", 0.8333, 0.0, 0.2389], ["C", 0.6667, 0.1667, 0.2389], ["C", 0.8333, 0.5, 0.2389], ["C", 0.0, 0.8333, 0.2389], ["C", 0.0, 0.3333, 0.2389], ["H", 0.1667, 0.6667, 0.2628], ["H", 0.3333, 0.0, 0.2628], ["H", 0.1667, 0.1667, 0.2628], ["H", 0.3333, 0.5, 0.2628], ["H", 0.5, 0.8333, 0.2628], ["H", 0.5, 0.3333, 0.2628], ["H", 0.6667, 0.6667, 0.2628], ["H", 0.8333, 0.0, 0.2628], ["H", 0.6667, 0.1667, 0.2628], ["H", 0.8333, 0.5, 0.2628], ["H", 0.0, 0.8333, 0.2628], ["H", 0.0, 0.3333, 0.2628], ["O", 0.8809, 0.8525, 0.6956], ["Y", 0.0614, 0.8299, 0.8058], ["O", 0.268, 0.522, 0.9001], ["O", 0.6543, 0.3443, 0.962], ["O", 0.7894, 0.2111, 0.763], ["O", 0.6753, 0.8448, 0.6489], ["Zr", 0.7703, 0.2743, 0.871], ["O", 0.53, 0.0194, 0.7794], ["O", 0.7913, 0.624, 0.9046], ["O", 0.9692, 0.9402, 0.9057], ["Y", 0.3974, 0.084, 0.8632], ["O", 0.171, 0.8205, 0.6479], ["O", 0.5062, 0.5093, 0.6517], ["Zr", 0.3024, 0.5831, 0.738], ["O", 0.9333, 0.4487, 0.8917], ["O", 0.0872, 0.0471, 0.8089], ["O", 0.5225, 0.5179, 0.7911], ["O", 0.338, 0.2175, 0.7566], ["O", 0.8758, 0.2686, 0.8241], ["Zr", 0.6119, 0.7375, 0.8016], ["Zr", 0.0691, 0.8997, 0.6751], ["O", 0.7177, 0.9056, 0.7703], ["Zr", 0.0592, 0.4601, 0.8053], ["Zr", 0.8347, 0.8473, 0.7407], ["Y", 0.9836, 0.6415, 0.7458], ["O", 0.5951, 0.0915, 0.8425], ["O", 0.2111, 0.8071, 0.7682], ["Y", 0.5953, 0.9037, 0.8676], ["O", 0.9908, 0.5067, 0.9633], ["O", 0.1685, 0.8743, 0.9621], ["O", 0.7604, 0.6195, 0.7317], ["O", 0.1547, 0.4536, 0.7028], ["O", 0.7312, 0.1558, 0.7001], ["Zr", 0.8321, 0.7771, 0.8703], ["O", 0.3004, 0.9702, 0.8218], ["O", 0.1132, 0.718, 0.9121], ["O", 0.7832, 0.9166, 0.8384], ["O", 0.6838, 0.8288, 0.9624], ["Y", 0.2919, 0.2567, 0.8006], ["O", 0.6683, 0.7943, 0.9029], ["O", 0.4937, 0.4452, 0.9177], ["O", 0.1841, 0.3277, 0.6489], ["O", 0.3305, 0.1875, 0.9638], ["O", 0.5467, 0.3292, 0.7004], ["Y", 0.3203, 0.3084, 0.6802], ["Y", 0.1747, 0.6409, 0.8708], ["O", 0.0028, 0.5085, 0.6481], ["Zr", 0.4979, 0.2633, 0.931], ["O", 0.9145, 0.546, 0.7939], ["Y", 0.9474, 0.3098, 0.7245], ["Zr", 0.5518, 0.1522, 0.6802], ["O", 0.7088, 0.3711, 0.8384], ["O", 0.8073, 0.7328, 0.7906], ["O", 0.0005, 0.0196, 0.9644], ["O", 0.6785, 0.3306, 0.6495], ["Zr", 0.2177, 0.3328, 0.8718], ["O", 0.8257, 0.6592, 0.9622], ["Zr", 0.6619, 0.6518, 0.9343], ["Y", 0.2653, 0.0017, 0.7381], ["O", 0.1579, 0.3403, 0.9665], ["Zr", 0.1461, 0.6222, 0.6797], ["O", 0.3392, 0.2647, 0.8505], ["Y", 0.4992, 0.6927, 0.6787], ["Y", 0.3317, 0.8495, 0.9327], ["O", 0.4724, 0.0351, 0.7192], ["Zr", 0.9508, 0.1098, 0.8217], ["Zr", 0.9311, 0.5696, 0.927], ["O", 0.8427, 0.1545, 0.6483], ["O", 0.1086, 0.7699, 0.7044], ["O", 0.921, 0.4911, 0.7075], ["O", 0.5946, 0.2464, 0.8943], ["O", 0.3198, 0.6615, 0.6489], ["O", 0.6676, 0.6364, 0.8425], ["O", 0.6164, 0.34, 0.7834], ["O", 0.2046, 0.2452, 0.9148], ["O", 0.1629, 0.4553, 0.8458], ["Zr", 0.6763, 0.208, 0.801], ["O", 0.5075, 0.0028, 0.649], ["O", 0.4282, 0.5138, 0.7173], ["Zr", 0.7186, 0.525, 0.811], ["O", 0.6478, 0.8666, 0.7099], ["O", 0.114, 0.3007, 0.7965], ["O", 0.3623, 0.17, 0.6494], ["O", 0.1721, 0.6726, 0.821], ["Zr", 0.1414, 0.0357, 0.9318], ["Zr", 0.309, 0.4535, 0.938], ["O", 0.4825, 0.7799, 0.8282], ["O", 0.028, 0.1686, 0.8613], ["O", 0.8597, 0.6853, 0.6487], ["O", 0.3412, 0.7252, 0.7076], ["O", 0.3797, 0.8573, 0.8836], ["O", 0.7565, 0.1008, 0.8923], ["O", 0.0982, 0.4981, 0.7592], ["O", 0.0245, 0.8803, 0.7532], ["O", 0.4933, 0.0125, 0.9618], ["O", 0.9005, 0.0771, 0.7234], ["Y", 0.5414, 0.4201, 0.7446], ["O", 0.4968, 0.5288, 0.9668], ["Zr", 0.3623, 0.8374, 0.7998], ["Zr", 0.6446, 0.02, 0.7393], ["Zr", 0.8216, 0.008, 0.6792], ["O", 0.3277, 0.0597, 0.9124], ["O", 0.3302, 0.6591, 0.9606], ["O", 0.829, 0.165, 0.9634], ["O", 0.2, 0.0751, 0.6984], ["Y", 0.7612, 0.5177, 0.6817], ["Y", 0.8227, 0.0193, 0.9308], ["O", 0.9816, 0.7565, 0.851], ["O", 0.4258, 0.7071, 0.7729], ["O", 0.9927, 0.0065, 0.6479]]}, "structure_after_r2scan": {"lattice_angstrom": [[9.228, 5.328, 0.0], [-9.228, 5.328, 0.0], [0.0, 0.0, 44.793]], "sites_fractional": [["Si", 0.0001, 0.4967, 0.6113], ["Si", 0.1698, 0.8291, 0.6108], ["Si", 0.0006, 0.0005, 0.611], ["Si", 0.1707, 0.33, 0.6131], ["Si", 0.3302, 0.6617, 0.6116], ["Si", 0.3395, 0.1636, 0.6126], ["Si", 0.5028, 0.4986, 0.6138], ["Si", 0.6687, 0.8323, 0.6115], ["Si", 0.5019, 0.9966, 0.6117], ["Si", 0.6701, 0.3298, 0.6122], ["Si", 0.8395, 0.6677, 0.6121], ["Si", 0.8368, 0.1635, 0.6123], ["C", 0.1667, 0.6628, 0.597], ["C", 0.336, 0.9971, 0.5978], ["C", 0.1706, 0.1642, 0.5983], ["C", 0.3364, 0.4983, 0.5986], ["C", 0.4998, 0.8292, 0.5984], ["C", 0.5036, 0.3331, 0.5988], ["C", 0.6694, 0.6651, 0.599], ["C", 0.8338, 0.9975, 0.5972], ["C", 0.6694, 0.164, 0.5982], ["C", 0.8341, 0.4981, 0.598], ["C", 0.0038, 0.8341, 0.5978], ["C", 0.0029, 0.3308, 0.5986], ["Si", 0.1667, 0.6658, 0.5553], ["Si", 0.3337, 0.9997, 0.5557], ["Si", 0.1676, 0.1663, 0.556], ["Si", 0.334, 0.4996, 0.5561], ["Si", 0.4997, 0.8325, 0.5558], ["Si", 0.5006, 0.3337, 0.5562], ["Si", 0.6668, 0.666, 0.5562], ["Si", 0.8332, 0.9995, 0.5554], ["Si", 0.6672, 0.1664, 0.5559], ["Si", 0.833, 0.4994, 0.5558], ["Si", 0.0007, 0.8337, 0.5556], ["Si", 0.0006, 0.3328, 0.5561], ["C", 0.1667, 0.5, 0.5417], ["C", 0.3333, 0.8333, 0.5417], ["C", 0.1667, 1.0, 0.5417], ["C", 0.3333, 0.3333, 0.5417], ["C", 0.5, 0.6667, 0.5417], ["C", 0.5, 0.1667, 0.5417], ["C", 0.6667, 0.5, 0.5417], ["C", 0.8333, 0.8333, 0.5417], ["C", 0.6667, 1.0, 0.5417], ["C", 0.8333, 0.3333, 0.5417], ["C", 0.0, 0.6667, 0.5417], ["C", 0.0, 0.1667, 0.5417], ["Si", 0.1667, 0.5, 0.4994], ["Si", 0.3333, 0.8333, 0.4994], ["Si", 0.1667, 1.0, 0.4994], ["Si", 0.3333, 0.3333, 0.4994], ["Si", 0.5, 0.6667, 0.4994], ["Si", 0.5, 0.1667, 0.4994], ["Si", 0.6667, 0.5, 0.4994], ["Si", 0.8333, 0.8333, 0.4994], ["Si", 0.6667, 1.0, 0.4994], ["Si", 0.8333, 0.3333, 0.4994], ["Si", 0.0, 0.6667, 0.4994], ["Si", 0.0, 0.1667, 0.4994], ["C", 0.1667, 0.6667, 0.4853], ["C", 0.3333, 0.0, 0.4853], ["C", 0.1667, 0.1667, 0.4853], ["C", 0.3333, 0.5, 0.4853], ["C", 0.5, 0.8333, 0.4853], ["C", 0.5, 0.3333, 0.4853], ["C", 0.6667, 0.6667, 0.4853], ["C", 0.8333, 0.0, 0.4853], ["C", 0.6667, 0.1667, 0.4853], ["C", 0.8333, 0.5, 0.4853], ["C", 0.0, 0.8333, 0.4853], ["C", 0.0, 0.3333, 0.4853], ["Si", 0.1667, 0.6667, 0.4432], ["Si", 0.3333, 0.0, 0.4432], ["Si", 0.1667, 0.1667, 0.4432], ["Si", 0.3333, 0.5, 0.4432], ["Si", 0.5, 0.8333, 0.4432], ["Si", 0.5, 0.3333, 0.4432], ["Si", 0.6667, 0.6667, 0.4432], ["Si", 0.8333, 0.0, 0.4432], ["Si", 0.6667, 0.1667, 0.4432], ["Si", 0.8333, 0.5, 0.4432], ["Si", 0.0, 0.8333, 0.4432], ["Si", 0.0, 0.3333, 0.4432], ["C", 1.0, 0.5, 0.4292], ["C", 0.1667, 0.8333, 0.4292], ["C", 0.0, 0.0, 0.4292], ["C", 0.1667, 0.3333, 0.4292], ["C", 0.3333, 0.6667, 0.4292], ["C", 0.3333, 0.1667, 0.4292], ["C", 0.5, 0.5, 0.4292], ["C", 0.6667, 0.8333, 0.4292], ["C", 0.5, 1.0, 0.4292], ["C", 0.6667, 0.3333, 0.4292], ["C", 0.8333, 0.6667, 0.4292], ["C", 0.8333, 0.1667, 0.4292], ["Si", 1.0, 0.5, 0.387], ["Si", 0.1667, 0.8333, 0.387], ["Si", 0.0, 0.0, 0.387], ["Si", 0.1667, 0.3333, 0.387], ["Si", 0.3333, 0.6667, 0.387], ["Si", 0.3333, 0.1667, 0.387], ["Si", 0.5, 0.5, 0.387], ["Si", 0.6667, 0.8333, 0.387], ["Si", 0.5, 1.0, 0.387], ["Si", 0.6667, 0.3333, 0.387], ["Si", 0.8333, 0.6667, 0.387], ["Si", 0.8333, 0.1667, 0.387], ["C", 0.1667, 0.6667, 0.3729], ["C", 0.3333, 0.0, 0.3729], ["C", 0.1667, 0.1667, 0.3729], ["C", 0.3333, 0.5, 0.3729], ["C", 0.5, 0.8333, 0.3729], ["C", 0.5, 0.3333, 0.3729], ["C", 0.6667, 0.6667, 0.3729], ["C", 0.8333, 0.0, 0.3729], ["C", 0.6667, 0.1667, 0.3729], ["C", 0.8333, 0.5, 0.3729], ["C", 0.0, 0.8333, 0.3729], ["C", 0.0, 0.3333, 0.3729], ["H", 0.1667, 0.6667, 0.349], ["H", 0.3333, 0.0, 0.349], ["H", 0.1667, 0.1667, 0.349], ["H", 0.3333, 0.5, 0.349], ["H", 0.5, 0.8333, 0.349], ["H", 0.5, 0.3333, 0.349], ["H", 0.6667, 0.6667, 0.349], ["H", 0.8333, 0.0, 0.349], ["H", 0.6667, 0.1667, 0.349], ["H", 0.8333, 0.5, 0.349], ["H", 0.0, 0.8333, 0.349], ["H", 0.0, 0.3333, 0.349], ["Si", 0.9977, 0.501, 0.9997], ["Si", 0.1644, 0.8414, 0.9989], ["Si", 0.9964, 0.0038, 0.001], ["Si", 0.1599, 0.3336, 0.0023], ["Si", 0.3307, 0.6659, 0.9978], ["Si", 0.3298, 0.1713, 0.0006], ["Si", 0.4965, 0.5052, 0.0028], ["Si", 0.6676, 0.8336, 0.999], ["Si", 0.4986, 0.0072, 0.9976], ["Si", 0.6658, 0.3368, 0.9996], ["Si", 0.8313, 0.6658, 0.9997], ["Si", 0.8298, 0.1675, 0.9987], ["C", 0.166, 0.6715, 0.0121], ["C", 0.3323, 0.0044, 0.0135], ["C", 0.1637, 0.168, 0.0149], ["C", 0.3287, 0.5019, 0.015], ["C", 0.499, 0.8362, 0.0111], ["C", 0.4985, 0.3368, 0.0138], ["C", 0.6671, 0.6689, 0.0144], ["C", 0.8299, 0.0011, 0.014], ["C", 0.6643, 0.1694, 0.0131], ["C", 0.8319, 0.5015, 0.0139], ["C", 0.9964, 0.8348, 0.0133], ["C", 0.9947, 0.3344, 0.0144], ["Si", 0.167, 0.6678, 0.0553], ["Si", 0.3334, 0.0006, 0.0558], ["Si", 0.1662, 0.1665, 0.0567], ["Si", 0.3323, 0.5008, 0.0566], ["Si", 0.4998, 0.834, 0.055], ["Si", 0.4998, 0.3334, 0.0563], ["Si", 0.6674, 0.6675, 0.0564], ["Si", 0.8324, 0.0, 0.056], ["Si", 0.6662, 0.167, 0.0556], ["Si", 0.8329, 0.4999, 0.0561], ["Si", 0.9992, 0.8332, 0.0559], ["Si", 0.9984, 0.3333, 0.0562], ["C", 0.1667, 0.5, 0.0701], ["C", 0.3333, 0.8333, 0.0701], ["C", 0.1667, 1.0, 0.0701], ["C", 0.3333, 0.3333, 0.0701], ["C", 0.5, 0.6667, 0.0701], ["C", 0.5, 0.1667, 0.0701], ["C", 0.6667, 0.5, 0.0701], ["C", 0.8333, 0.8333, 0.0701], ["C", 0.6667, 1.0, 0.0701], ["C", 0.8333, 0.3333, 0.0701], ["C", 0.0, 0.6667, 0.0701], ["C", 0.0, 0.1667, 0.0701], ["Si", 0.1667, 0.5, 0.1124], ["Si", 0.3333, 0.8333, 0.1124], ["Si", 0.1667, 1.0, 0.1124], ["Si", 0.3333, 0.3333, 0.1124], ["Si", 0.5, 0.6667, 0.1124], ["Si", 0.5, 0.1667, 0.1124], ["Si", 0.6667, 0.5, 0.1124], ["Si", 0.8333, 0.8333, 0.1124], ["Si", 0.6667, 1.0, 0.1124], ["Si", 0.8333, 0.3333, 0.1124], ["Si", 0.0, 0.6667, 0.1124], ["Si", 0.0, 0.1667, 0.1124], ["C", 0.1667, 0.6667, 0.1265], ["C", 0.3333, 0.0, 0.1265], ["C", 0.1667, 0.1667, 0.1265], ["C", 0.3333, 0.5, 0.1265], ["C", 0.5, 0.8333, 0.1265], ["C", 0.5, 0.3333, 0.1265], ["C", 0.6667, 0.6667, 0.1265], ["C", 0.8333, 0.0, 0.1265], ["C", 0.6667, 0.1667, 0.1265], ["C", 0.8333, 0.5, 0.1265], ["C", 0.0, 0.8333, 0.1265], ["C", 0.0, 0.3333, 0.1265], ["Si", 0.1667, 0.6667, 0.1686], ["Si", 0.3333, 0.0, 0.1686], ["Si", 0.1667, 0.1667, 0.1686], ["Si", 0.3333, 0.5, 0.1686], ["Si", 0.5, 0.8333, 0.1686], ["Si", 0.5, 0.3333, 0.1686], ["Si", 0.6667, 0.6667, 0.1686], ["Si", 0.8333, 0.0, 0.1686], ["Si", 0.6667, 0.1667, 0.1686], ["Si", 0.8333, 0.5, 0.1686], ["Si", 0.0, 0.8333, 0.1686], ["Si", 0.0, 0.3333, 0.1686], ["C", 1.0, 0.5, 0.1826], ["C", 0.1667, 0.8333, 0.1826], ["C", 0.0, 0.0, 0.1826], ["C", 0.1667, 0.3333, 0.1826], ["C", 0.3333, 0.6667, 0.1826], ["C", 0.3333, 0.1667, 0.1826], ["C", 0.5, 0.5, 0.1826], ["C", 0.6667, 0.8333, 0.1826], ["C", 0.5, 1.0, 0.1826], ["C", 0.6667, 0.3333, 0.1826], ["C", 0.8333, 0.6667, 0.1826], ["C", 0.8333, 0.1667, 0.1826], ["Si", 1.0, 0.5, 0.2248], ["Si", 0.1667, 0.8333, 0.2248], ["Si", 0.0, 0.0, 0.2248], ["Si", 0.1667, 0.3333, 0.2248], ["Si", 0.3333, 0.6667, 0.2248], ["Si", 0.3333, 0.1667, 0.2248], ["Si", 0.5, 0.5, 0.2248], ["Si", 0.6667, 0.8333, 0.2248], ["Si", 0.5, 1.0, 0.2248], ["Si", 0.6667, 0.3333, 0.2248], ["Si", 0.8333, 0.6667, 0.2248], ["Si", 0.8333, 0.1667, 0.2248], ["C", 0.1667, 0.6667, 0.2389], ["C", 0.3333, 0.0, 0.2389], ["C", 0.1667, 0.1667, 0.2389], ["C", 0.3333, 0.5, 0.2389], ["C", 0.5, 0.8333, 0.2389], ["C", 0.5, 0.3333, 0.2389], ["C", 0.6667, 0.6667, 0.2389], ["C", 0.8333, 0.0, 0.2389], ["C", 0.6667, 0.1667, 0.2389], ["C", 0.8333, 0.5, 0.2389], ["C", 0.0, 0.8333, 0.2389], ["C", 0.0, 0.3333, 0.2389], ["H", 0.1667, 0.6667, 0.2628], ["H", 0.3333, 0.0, 0.2628], ["H", 0.1667, 0.1667, 0.2628], ["H", 0.3333, 0.5, 0.2628], ["H", 0.5, 0.8333, 0.2628], ["H", 0.5, 0.3333, 0.2628], ["H", 0.6667, 0.6667, 0.2628], ["H", 0.8333, 0.0, 0.2628], ["H", 0.6667, 0.1667, 0.2628], ["H", 0.8333, 0.5, 0.2628], ["H", 0.0, 0.8333, 0.2628], ["H", 0.0, 0.3333, 0.2628], ["O", 0.8688, 0.8362, 0.6951], ["Y", 0.0522, 0.8112, 0.806], ["O", 0.2701, 0.5055, 0.8997], ["O", 0.6597, 0.3415, 0.9624], ["O", 0.7768, 0.1901, 0.7627], ["O", 0.6674, 0.8355, 0.6488], ["Zr", 0.7649, 0.2566, 0.8709], ["O", 0.5152, 0.0017, 0.779], ["O", 0.7836, 0.6063, 0.9046], ["O", 0.9641, 0.9226, 0.9057], ["Y", 0.3926, 0.0691, 0.8634], ["O", 0.1674, 0.8171, 0.6475], ["O", 0.5046, 0.5023, 0.6515], ["Zr", 0.2921, 0.5659, 0.7384], ["O", 0.9269, 0.4323, 0.8918], ["O", 0.0793, 0.0292, 0.8074], ["O", 0.5116, 0.4975, 0.7912], ["O", 0.3303, 0.2008, 0.7565], ["O", 0.8665, 0.2476, 0.8238], ["Zr", 0.6028, 0.7182, 0.8015], ["Zr", 0.0583, 0.8838, 0.675], ["O", 0.7059, 0.8867, 0.7695], ["Zr", 0.0495, 0.4414, 0.8058], ["Zr", 0.8248, 0.8311, 0.7402], ["Y", 0.9725, 0.623, 0.746], ["O", 0.5879, 0.072, 0.8425], ["O", 0.2004, 0.7872, 0.7683], ["Y", 0.5892, 0.8853, 0.8679], ["O", 0.9901, 0.5008, 0.9634], ["O", 0.1653, 0.8649, 0.9621], ["O", 0.7499, 0.6048, 0.7311], ["O", 0.1442, 0.4412, 0.7027], ["O", 0.7204, 0.1395, 0.7002], ["Zr", 0.8226, 0.7579, 0.8706], ["O", 0.2917, 0.9523, 0.8222], ["O", 0.1073, 0.7034, 0.9121], ["O", 0.7759, 0.8972, 0.8382], ["O", 0.682, 0.8217, 0.962], ["Y", 0.2841, 0.2408, 0.8003], ["O", 0.6626, 0.7772, 0.9028], ["O", 0.4905, 0.4181, 0.9193], ["O", 0.1839, 0.3247, 0.6488], ["O", 0.3255, 0.1817, 0.9634], ["O", 0.5398, 0.3188, 0.6999], ["Y", 0.312, 0.2939, 0.6803], ["Y", 0.1719, 0.6231, 0.8717], ["O", 0.9998, 0.5027, 0.6477], ["Zr", 0.4993, 0.236, 0.933], ["O", 0.9074, 0.5294, 0.7942], ["Y", 0.9367, 0.2933, 0.7246], ["Zr", 0.5449, 0.1426, 0.6797], ["O", 0.6974, 0.3483, 0.8379], ["O", 0.7958, 0.7121, 0.7904], ["O", 0.9988, 0.0125, 0.9642], ["O", 0.6746, 0.3234, 0.6493], ["Zr", 0.2118, 0.3137, 0.8717], ["O", 0.8237, 0.653, 0.9622], ["Zr", 0.6574, 0.6369, 0.9348], ["Y", 0.2547, 0.9842, 0.7382], ["O", 0.153, 0.3329, 0.9662], ["Zr", 0.1411, 0.6098, 0.6797], ["O", 0.3321, 0.2461, 0.8499], ["Y", 0.4929, 0.6793, 0.6788], ["Y", 0.3257, 0.8348, 0.9333], ["O", 0.4614, 0.0207, 0.7182], ["Zr", 0.9428, 0.09, 0.8214], ["Zr", 0.9246, 0.5541, 0.9271], ["O", 0.8392, 0.1478, 0.6485], ["O", 0.0968, 0.7523, 0.704], ["O", 0.9075, 0.4731, 0.7077], ["O", 0.5913, 0.2268, 0.8947], ["O", 0.317, 0.6561, 0.6488], ["O", 0.6579, 0.6172, 0.8427], ["O", 0.612, 0.3245, 0.7827], ["O", 0.1921, 0.2266, 0.9144], ["O", 0.1509, 0.434, 0.8462], ["Zr", 0.6661, 0.1887, 0.8008], ["O", 0.504, 0.9975, 0.6483], ["O", 0.4159, 0.4951, 0.7176], ["Zr", 0.7092, 0.5061, 0.8114], ["O", 0.64, 0.8527, 0.7099], ["O", 0.1055, 0.2835, 0.7963], ["O", 0.3583, 0.1634, 0.649], ["O", 0.1655, 0.6544, 0.8216], ["Zr", 0.1358, 0.018, 0.932], ["Zr", 0.3057, 0.4305, 0.9375], ["O", 0.4756, 0.7634, 0.8282], ["O", 0.0243, 0.1475, 0.8605], ["O", 0.8571, 0.6775, 0.6485], ["O", 0.3345, 0.7101, 0.7081], ["O", 0.3753, 0.8405, 0.8841], ["O", 0.7536, 0.0838, 0.8917], ["O", 0.0878, 0.4788, 0.7595], ["O", 0.0135, 0.8599, 0.7528], ["O", 0.4884, 0.0197, 0.9608], ["O", 0.8984, 0.0651, 0.722], ["Y", 0.5334, 0.4036, 0.7445], ["O", 0.4914, 0.524, 0.9664], ["Zr", 0.3519, 0.8181, 0.8003], ["Zr", 0.6296, 0.002, 0.7389], ["Zr", 0.8155, 0.9977, 0.6787], ["O", 0.3204, 0.0423, 0.9121], ["O", 0.3276, 0.655, 0.9606], ["O", 0.8231, 0.1548, 0.9629], ["O", 0.1929, 0.0594, 0.6981], ["Y", 0.7539, 0.5091, 0.6815], ["Y", 0.8229, 0.0093, 0.9311], ["O", 0.9688, 0.7342, 0.8507], ["O", 0.4168, 0.6892, 0.773], ["O", 0.9889, 0.9984, 0.6481]]}, "definitions": "The barrier for holes is the channel's valence edge less the insulator's, and that for electrons is the insulator's conduction edge less the channel's. By our own rule, the glass's valence edge passes over one filled level for every 20 anions, which in oxides usually puts it 0.2 to 0.7 eV under the highest, and with nitrogen can put it further. Its conduction edge passes over up to as many empty levels that are spread over fewer than ten atoms.", "run_times": ["r²SCAN and HSE06 on the channel's crystal (8 atoms): 8 s on 16 vCPUs (Intel Xeon).", "melt, quench and vibrations of the glass with PET-MAD, 6 runs (98 atoms): 1,517 to 1,562 s each on 4 vCPUs (AMD EPYC).", "r²SCAN relaxation of the glass in the DFT code, 6 runs (98 atoms): 111 to 409 s each on 16 vCPUs (AMD EPYC).", "levels of the glass in the DFT code, once with HSE06 and twice with dielectric-dependent PBE0, 6 runs (98 atoms): 197 to 481 s each on 16 vCPUs (AMD EPYC, Intel Xeon).", "melt and quench of the insulator on the channel with PET-MAD, 10 runs (278 atoms): 1,093 to 1,462 s each on 16 vCPUs (AMD EPYC).", "r²SCAN relaxation of the stack in the DFT code, 10 runs (374 atoms): 188 to 637 s each on 16 vCPUs (AMD EPYC, Intel Xeon)."]}